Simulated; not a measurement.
{"formula": "NbCo4Ag", "space_group": "F-43m", "property": "electric field gradients and quadrupole couplings", "method": {"name": "r²SCAN", "program": "dft", "known_error": "In our tests on 74 crystals, none a known magnet or with a U, 83 quadrupole couplings lay typically 10% from the measured ones, but small ones can be far off, and in four salts with nearly degenerate d orbitals Fe's Mössbauer splittings were mostly 1.6 to 3 times too large."}, "notes": ["The gradients are for atoms at rest. Vzz is the tensor's principal value of largest size. A coupling is the size of eQVzz/h, for the isotope's tabulated quadrupole moment Q (Stone, IAEA, INDC(NDS)-0833, 2021).", "The gradients are those of the magnetic state, whose order, uneven filling of the orbitals or slight distortion can give a site a gradient or an asymmetry that the structure's symmetry forbids. Where it makes a site's atoms differ, the largest is given. An NQR line leaves out the hyperfine field of that order, which would split it.", "The remaining notes are on the crystal's structure and ground state.", "r²SCAN puts the magnetic metals Cr, Fe and Co too low in energy beside many of their compounds, so one that has been made can seem unstable, most of all where that element is among its competing phases.", "r²SCAN can give a metal moments that are too large, or that the real one lacks, and can choose the wrong order."], "values": {"sites": {"Nb": {"Vzz_1e21_V_per_m2": 0.0}, "Co": {"Vzz_1e21_V_per_m2": -4.22, "asymmetry": 0.0, "Vzz_axis": "along ⟨111⟩", "isotope": "59Co", "quadrupole_coupling_size_MHz": 42.9, "highest_NQR_line_MHz": 9.18}, "Ag": {"Vzz_1e21_V_per_m2": 0.0}}}, "structure": {"cell": {"a": 6.757}, "sites": [["Nb", "4a", 0, 0, 0], ["Co", "16e", 0.6256, 0.6256, 0.6256], ["Ag", "4c", 0.25, 0.25, 0.25]], "relaxed_in": "r²SCAN", "starting_structure": "a calculated one from the Alexandria database"}, "ground_state": {"method": "r²SCAN", "program": "dft", "energy_above_hull_meV_per_atom": 114, "magnetic_order": "ferrimagnetic"}, "notes_on_the_results": {"notes": ["Among the atoms of Co, Vzz lies along 4 different directions.", "By Löwdin's projections, Co's d orbitals hold 7.76 electrons, and dxy + dx²−y² − (dxz + dyz)/2 − dz² is +0.03, with z along the axis of Vzz. These counts move charge from anions to cations, so they compare only between sites with like neighbours, and to about 0.03 electron. A positive imbalance makes Vzz more positive, but uneven p orbitals, which aren't counted, often outweigh it."]}, "run_times": {"this_property": ["r²SCAN single point with electric field gradients, 2 runs (6 atoms, spin-polarised): 96 s (13×13×13 k-mesh) and 2.7 min (17×17×17 k-mesh) on 4 vCPUs (Intel Xeon).", "r²SCAN single point (6 atoms, 12×12×12 k-mesh, spin-polarised): 1.9 min on 4 vCPUs (Intel Xeon).", "Together these used 25 vCPU-minutes."]}}